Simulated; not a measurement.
{"formula": "Y4GaGeN", "space_group": "Cmcm", "property": "relaxed structure and formation energy", "method": {"name": "r²SCAN", "program": "dft", "known_error": "On alloys and other crystals with few anions or none in our tests, it missed measured formation enthalpies by 0.05 eV per atom and volumes by 1.5% on average. Its competing phases and elements may have used any of our builds. Put on one zero, their energies agreed within 0.13 meV per atom in nine of ten, but about one magnetic run in fifty ended in another state."}, "notes": ["A learned potential took the relaxation's first steps, and DFT finished it. No distortion of lower symmetry was looked for, except any that an order of spins or orbitals brings, so the crystal may be unstable against one.", "The hull is built from a list of measured and predicted phases of these elements, in the same method. Most of those were relaxed by a learned potential and then loosely by DFT, which in a few left the potential's cell as it was.", "In our tests the cohesive energies of 22 transition metals missed by 0.4 eV per atom on average, and a compound carries its elements' errors in proportion.", "The states at the Fermi level are averaged over about 0.1 eV.", "A label such as Y1 counts that element's sites, in the structure's order.", "Our list of phases has no other structure of this formula, so none was compared."], "caution": "Some of these results are doubtful; see the notes after them.", "structure": {"cell": {"a": 6.491, "b": 15.372, "c": 6.49}, "sites": [["Y", "4c", 0, 0.0813, 0.25], ["Y", "4c", 0, 0.4198, 0.25], ["Y", "8d", 0.25, 0.25, 0], ["Ga", "4c", 0, 0.6133, 0.25], ["Ge", "4c", 0, 0.8876, 0.25], ["N", "4c", 0, 0.248, 0.25]], "relaxed_in": "r²SCAN", "before_relaxation": {"source": "a calculated one from the Alexandria database", "space_group": "Cmcm", "cell": {"a": 6.528, "b": 15.396, "c": 6.526}, "sites": [["Y", "4c", 0, 0.0813, 0.25], ["Y", "4c", 0, 0.4192, 0.25], ["Y", "8d", 0.25, 0.25, 0], ["Ga", "4c", 0, 0.6133, 0.25], ["Ge", "4c", 0, 0.8877, 0.25], ["N", "4c", 0, 0.2488, 0.25]]}}, "values": {"formation_energy_eV_per_atom": -1.072, "energy_above_hull_meV_per_atom": 69, "cohesive_energy_eV_per_atom": 5.07, "band_gap_eV": 0.0, "states_at_fermi_level_per_eV_per_atom": 0.12, "unenhanced_sommerfeld_coefficient_mJ_per_K2_per_mol_of_atoms": 0.28, "density_g_per_cm3": 5.25, "volume_Å3_per_atom": 23.13, "magnetic_order": "none", "dimensions_of_bonding": 3, "is_polar": false, "nearest_neighbours_Å": {"Y–N": 2.29, "Y–Ga": 2.97, "Y–Ge": 2.98}, "neighbours": {"Y1": "1 N at 2.56 Å, 3 Ge (1 at 2.98 and 2 at 3.28 Å), 2 Ga at 3.28 Å and 4 Y at 3.46 Å", "Y2": "1 N at 2.64 Å, 3 Ga (1 at 2.97 and 2 at 3.28 Å), 2 Ge at 3.28 Å and 4 Y at 3.48 Å", "Y3": "2 N at 2.29 Å (180° apart), 2 Ga at 3.11 Å, 2 Ge at 3.12 Å and 8 Y at 3.24 to 3.48 Å", "Ga": "9 Y (1 at 2.97, 4 at 3.11 and 4 at 3.28 Å)", "Ge": "9 Y (1 at 2.98, 4 at 3.12 and 4 at 3.28 Å)", "N": "6 Y (4 at 2.29, 1 at 2.56 and 1 at 2.64 Å) [NY₆ octahedron, uneven bonds]"}, "lowest_mixture_of_other_formulas": [{"formula": "Y5Ge3", "space_group": "P6_3/mcm", "share_of_atoms": 0.381, "formation_energy_eV_per_atom": -0.927, "structure_is_from": "the Materials Project"}, {"formula": "YN", "space_group": "Fm-3m", "share_of_atoms": 0.286, "formation_energy_eV_per_atom": -1.959, "structure_is_from": "the Materials Project"}, {"formula": "Y3Ga2", "space_group": "I4/mcm", "share_of_atoms": 0.238, "formation_energy_eV_per_atom": -0.653, "structure_is_from": "the Materials Project"}, {"formula": "YGa", "space_group": "Cmcm", "share_of_atoms": 0.095, "formation_energy_eV_per_atom": -0.764, "structure_is_from": "the Materials Project"}], "energy_above_that_mixture_meV_per_atom": 69}, "notes_on_the_results": {"notes": ["The formation energy is relative to hcp Y (ferromagnetic in r²SCAN, unlike the real metal; the moments lower that metal by about 40 meV per Y atom), α-Ga, diamond Ge and N₂ molecules.", "No lower state came from starting with parallel spins.", "It has no gap, as the valence and conduction bands overlap, by at least 0.39 eV.", "Its bands, in r²SCAN, touch or overlap only slightly, and that functional can close a real gap."]}, "run_times": {"relaxation_and_ground_state": ["The learned potential PET-MAD, first guess at the structure, which DFT may not use (14 atoms): 12 s on 4 vCPUs (AMD EPYC).", "r²SCAN single point, 2 runs (14 atoms): 21 s (120 k-points, light settings) and 34 s (36 k-points, spin-polarised) on 4 vCPUs (Intel Xeon).", "r²SCAN single point, 3 runs (14 atoms): from 8 s (288 k-points) to 12 s (120 k-points, spin-polarised, light settings) on 16 vCPUs, summing to 28 s.", "r²SCAN relaxation (14 atoms, 120 k-points, 5 steps): 11 s on 16 vCPUs (AMD EPYC).", "r²SCAN single point with band energies, 4 runs (14 atoms, 144 k-points): from 6 s (bands at 29 k-points) to 26 s (bands at 395 k-points) on 16 vCPUs (AMD EPYC), summing to 51 s.", "Together these used 28 vCPU-minutes."]}}